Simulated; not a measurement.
{"series": "Grain boundaries in Cu (fcc): twist on (110)", "what_changes": "the twist angle", "about": "These values are gathered from the members' own records, and the series may have further members that aren't given here. A pair of members is compared in the methods that have both. The methods disagree on it if two put it in opposite orders, each by more than any stated margin, and it's otherwise too close to tell if one is within that margin. Signs are counted likewise. A percentage is null where the mean size is within the margin. Agreement between methods doesn't show that they're right.", "quantities": [{"quantity": "the boundary's energy, in J/m²", "methods_and_checks": ["DFT at 0 K in the DFT code, on the lowest form that a search with potentials found, but for any that was set aside. r²SCAN relaxed it, and PBEsol and RPBE are single points, scaled to their own bulk volumes. The parted faces keep the boundary's repeat, with no larger reconstruction, and may keep part of the boundary. This sort missed its lab check, of clean boundaries in metals. The median of three of our higher-energy boundaries stood for a polycrystal. The energies were measured hot, and ours are at 0 K. Works of separation are unchecked."], "members": [{"member": "38.9°, Σ9 (110) twist boundary", "r²SCAN": 1.054, "PBEsol": 1.102, "RPBE": 0.857}, {"member": "50.5°, Σ11 (110) twist boundary", "r²SCAN": 0.944, "PBEsol": 0.991, "RPBE": 0.763}, {"member": "70.5°, Σ3 (110) twist boundary", "note": "A lower candidate was set aside, since its grains had distorted to their middles or its relaxation hadn't ended. ", "r²SCAN": 0.793, "PBEsol": 0.82, "RPBE": 0.648}], "agreement": {"margin": 0.02, "all methods": {"on_each_member's_sign": {"agree": 3, "disagree": 0}, "on_each_pair's_order": {"agree": 3, "disagree": 0}}, "PBEsol against r²SCAN": {"on_each_member's_sign": {"agree": 3, "disagree": 0}, "on_each_pair's_order": {"agree": 3, "disagree": 0}, "mean_difference": 0.0407, "mean_absolute_difference_as_percent_of_the_mean_size": 4.4, "mean_absolute_difference_in_changes_between_members_as_percent_of_their_mean_size": 8.0}, "RPBE against r²SCAN": {"on_each_member's_sign": {"agree": 3, "disagree": 0}, "on_each_pair's_order": {"agree": 3, "disagree": 0}, "mean_difference": -0.174, "mean_absolute_difference_as_percent_of_the_mean_size": 18.7, "mean_absolute_difference_in_changes_between_members_as_percent_of_their_mean_size": 19.9}}}, {"quantity": "the work of separation, in J/m²", "methods_and_checks": ["DFT at 0 K in the DFT code, on the lowest form that a search with potentials found, but for any that was set aside. r²SCAN relaxed it, and PBEsol and RPBE are single points, scaled to their own bulk volumes. The parted faces keep the boundary's repeat, with no larger reconstruction, and may keep part of the boundary. This sort missed its lab check, of clean boundaries in metals. The median of three of our higher-energy boundaries stood for a polycrystal. The energies were measured hot, and ours are at 0 K. Works of separation are unchecked."], "members": [{"member": "38.9°, Σ9 (110) twist boundary", "r²SCAN": 2.84, "PBEsol": 2.99, "RPBE": 1.97}, {"member": "50.5°, Σ11 (110) twist boundary", "r²SCAN": 2.87, "PBEsol": 3.01, "RPBE": 2.0}, {"member": "70.5°, Σ3 (110) twist boundary", "note": "A lower candidate was set aside, since its grains had distorted to their middles or its relaxation hadn't ended. ", "r²SCAN": 3.07, "PBEsol": 3.24, "RPBE": 2.16}], "agreement": {"margin": 0.04, "all methods": {"on_each_member's_sign": {"agree": 3, "disagree": 0}, "on_each_pair's_order": {"agree": 2, "disagree": 0, "too_close_to_tell": 1}}, "PBEsol against r²SCAN": {"on_each_member's_sign": {"agree": 3, "disagree": 0}, "on_each_pair's_order": {"agree": 2, "disagree": 0, "too_close_to_tell": 1}, "mean_difference": 0.153, "mean_absolute_difference_as_percent_of_the_mean_size": 5.2, "mean_absolute_difference_in_changes_between_members_as_percent_of_their_mean_size": 13.0}, "RPBE against r²SCAN": {"on_each_member's_sign": {"agree": 3, "disagree": 0}, "on_each_pair's_order": {"agree": 2, "disagree": 0, "too_close_to_tell": 1}, "mean_difference": -0.883, "mean_absolute_difference_as_percent_of_the_mean_size": 30.2, "mean_absolute_difference_in_changes_between_members_as_percent_of_their_mean_size": 17.4}}}, {"quantity": "the excess volume, in Å³/Å²", "methods_and_checks": ["DFT at 0 K in the DFT code, on the lowest form that a search with potentials found, but for any that was set aside. r²SCAN relaxed it, and PBEsol and RPBE are single points, scaled to their own bulk volumes. The parted faces keep the boundary's repeat, with no larger reconstruction, and may keep part of the boundary. This sort missed its lab check, of clean boundaries in metals. The median of three of our higher-energy boundaries stood for a polycrystal. The energies were measured hot, and ours are at 0 K. Works of separation are unchecked."], "members": [{"member": "38.9°, Σ9 (110) twist boundary", "r²SCAN": 0.23}, {"member": "50.5°, Σ11 (110) twist boundary", "r²SCAN": 0.31}, {"member": "70.5°, Σ3 (110) twist boundary", "note": "A lower candidate was set aside, since its grains had distorted to their middles or its relaxation hadn't ended. ", "r²SCAN": 0.1}]}]}